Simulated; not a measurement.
{"formula": "Zr6BP2", "space_group": "P-62m", "property": "Bader charges", "method": {"name": "r²SCAN, with Bader's analysis of the density", "program": "our DFT code", "known_error": "In our tests on over 100 crystals, our DFT code's and VASP's mean charges of an element differed by 0.01 e in the median, and by about 0.3 e at most, in perchlorates, where our DFT code's match a calculation with all the electrons."}, "notes": ["A Bader charge is not an oxidation state: in a salt it's usually smaller, and in an alloy it also counts how the atoms share the space.", "Our own script averages the atoms' charges, and gives any maximum of the density on a bond between two like atoms of a non-metal or metalloid to those atoms.", "Electrons between the atoms, as in an electride, count as an atom's unless the density has a maximum there."], "values": {"mean_charges_e": {"Zr": 0.99, "B": -1.97, "P": -1.97}, "mean_basin_volumes_Å3": {"Zr": 16.6, "B": 16.3, "P": 23.0}}, "structure": {"cell": {"a": 7.17, "c": 3.638}, "sites": [["Zr", "3f", 0.4096, 0, 0], ["Zr", "3g", 0.7572, 0, 0.5], ["B", "1a", 0, 0, 0], ["P", "2d", "1/3", "2/3", 0.5]], "relaxed_in": "r²SCAN", "starting_structure": "a calculated one from the Open Quantum Materials Database"}, "ground_state": {"method": "r²SCAN", "program": "our DFT code", "energy_above_hull_meV_per_atom": 41, "magnetic_order": "none"}, "run_times": {"this_property": ["Our DFT code, r²SCAN single point with Bader charges (9 atoms, 686 k-points): 31 s on 4 vCPUs (AMD EPYC)."]}}